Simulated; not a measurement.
{"formula": "LaCO", "space_group": "C2/m", "property": "Seebeck coefficient against doping and temperature", "of": {"carriers": "holes"}, "method": {"name": "Boltzmann equation at a constant relaxation time, on r²SCAN's bands with spin–orbit coupling", "program": "The DFT code and BoltzTraP2 26.3.1"}, "notes": ["BoltzTraP2 interpolated the bands from 317 k-points that symmetry leaves distinct, and misses further points near the edges by about 1 meV.", "Each mass is that of one parabolic band with as many holes and the same conductivity or Seebeck coefficient.", "The values without an axis are for grains of all orientations side by side. In so low a symmetry the axes are the conductivity's principal ones, which are found anew at each doping and temperature.", "While one sign of carrier conducts, the coefficient depends on how the relaxation time changes with energy, and not on its length. The second set of values has scattering in proportion to the density of states, which in doped crystals missed measurements by more, nearly always falling short, and sometimes had the wrong sign.", "Doping only moves the Fermi level in the static crystal's bands, which is crude at 10²¹ per cm³. Phonon drag and polarons are left out, and whether the crystal can be so doped or so heated isn't calculated.", "The remaining notes are on the crystal's structure and ground state.", "The gap in r²SCAN is typically 20 to 30% too narrow, by our tests."], "caution": "Some of these results are doubtful; see the notes after them.", "structure": {"cell": {"a": 7.087, "b": 4.003, "c": 7.351, "beta": 95.47}, "sites": [["La", "4i", 0.184, 0, 0.2077], ["C", "4i", 0.4594, 0, 0.5718], ["O", "4i", 0.1524, 0, 0.8794]], "relaxed_in": "r²SCAN", "starting_structure": "a calculated one from the Materials Project"}, "values": {"net_doping_per_cm3": [1e+18, 1e+19, 1e+20, 1e+21], "seebeck_coefficient_microvolt_per_K": {"300 K": [666, 468, 272, 102], "600 K": [749, 551, 354, 166], "900 K": [795, 597, 399, 205]}, "seebeck_coefficient_with_scattering_by_density_of_states_microvolt_per_K": {"300 K": [619, 422, 228, 67], "600 K": [698, 500, 302, 114], "900 K": [742, 543, 345, 151]}, "seebeck_coefficient_by_axis_microvolt_per_K": {"best conducting": {"300 K": [664, 465, 270, 97], "600 K": [740, 542, 344, 154], "900 K": [781, 583, 385, 190]}, "second": {"300 K": [653, 455, 260, 97], "600 K": [750, 551, 355, 222], "900 K": [851, 652, 454, 255]}, "third": {"300 K": [715, 517, 322, 145], "600 K": [813, 615, 417, 175], "900 K": [810, 612, 414, 226]}}, "conductivity_over_relaxation_time_1e18_per_ohm_m_s": {"300 K": [0.014, 0.14, 1.4, 13], "600 K": [0.013, 0.13, 1.3, 12], "900 K": [0.01, 0.1, 1.0, 9.6]}, "conductivity_over_relaxation_time_by_axis_1e18_per_ohm_m_s": {"best conducting": {"300 K": [0.034, 0.34, 3.4, 32], "600 K": [0.029, 0.29, 2.9, 26], "900 K": [0.023, 0.23, 2.2, 20]}, "second": {"300 K": [0.0053, 0.053, 0.52, 4.4], "600 K": [0.0045, 0.045, 0.44, 4.9], "900 K": [0.0047, 0.047, 0.47, 4.9]}, "third": {"300 K": [0.0029, 0.029, 0.31, 4.2], "600 K": [0.0042, 0.043, 0.43, 4.1], "900 K": [0.0038, 0.038, 0.38, 3.6]}}, "fermi_level_below_the_valence_band_top_eV": {"300 K": [-0.14, -0.08, -0.01, 0.09], "600 K": [-0.33, -0.21, -0.09, 0.06], "900 K": [-0.55, -0.37, -0.19, 0.01]}, "conductivity_mass_in_electron_masses": {"300 K": [2.0, 2.0, 2.0, 2.1], "600 K": [2.2, 2.2, 2.3, 2.4], "900 K": [2.7, 2.7, 2.7, 2.9]}, "seebeck_mass_in_electron_masses": {"300 K": [3.8, 3.8, 3.8, 3.7], "600 K": [3.6, 3.6, 3.6, 3.5], "900 K": [3.4, 3.4, 3.4, 3.4]}, "highest_power_factor_over_relaxation_time_1e10_W_per_m_K2_s": {"300 K": 15, "600 K": 32, "900 K": 40}, "doping_at_that_power_factor_per_cm3": {"300 K": 5e+20, "600 K": 1e+21, "900 K": 1e+21}, "seebeck_coefficient_at_that_power_factor_microvolt_per_K": {"300 K": 144, "600 K": 166, "900 K": 205}, "gap_of_these_bands_eV": 3.4}, "ground_state": {"method": "r²SCAN", "program": "dft", "energy_above_hull_meV_per_atom": 34, "magnetic_order": "none"}, "notes_on_the_results": {"notes": ["The bands have a gap of 3.40 eV, against a gap of 3.39 eV without spin–orbit coupling. r²SCAN puts empty f bands too low and filled ones too high, so these results would be unreliable if the narrow f bands of La lay near a band edge, which this calculation doesn't tell.", "Within 0.3 eV of their top, the valence bands have maxima at the zone-boundary point k = (0, 0, 0.5) (one valley), at a point near k = (0.63, 0, 0.21) (2 valleys, 0.20 eV lower) and at a point near k = (0.01, 0.64, −0.46) (2 valleys, 0.28 eV lower). Here k is in the reciprocal axes of the conventional cell. Valleys with a barrier of under 15 meV between them count as one.", "The highest power factor is sought among the dopings of 10¹⁷ to 10²¹ per cm³ that give the coefficient the carriers' own sign, and leave the Fermi level within 0.5 eV of the gap. At 600 and 900 K it is still rising at one of those limits."], "on_the_method": {"known_error": "In our only tests with gaps over 1 eV in r²SCAN, on three oxides and TiCoSb, whose gaps reach 2.2 eV, it fell short of all 14 measured coefficients, typically by a third."}}, "run_times": {"this_property": ["r²SCAN+SOC single point with band energies, 2 runs (6 atoms, 96 k-points): 11 s (bands at 238 k-points) and 12 s (bands at 115 k-points) on 16 vCPUs (AMD EPYC).", "BoltzTraP2, band interpolation and Boltzmann transport (6 atoms, 7 bands, 317 irreducible k-points): 6 s on 4 vCPUs (Intel Xeon).", "BoltzTraP2, band interpolation and search for valleys (6 atoms, 7 bands, 317 irreducible k-points): 2 s on 4 vCPUs (AMD EPYC).", "Together these used 6.7 vCPU-minutes."]}}